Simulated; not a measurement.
{"formula": "HgCd2Se2S", "space_group": "Cmc2_1", "property": "spin–orbit splittings at the band edges", "method": {"name": "r²SCAN with spin–orbit coupling", "program": "dft", "known_error": "In our tests on 11 semiconductors with no atom heavier than tellurium, r²SCAN's split-off energies were typically 5% under the measured ones (in Carrier and Wei, arXiv:cond-mat/0403409), while its gaps are usually too narrow, and its spin splittings have had only one test against measurement (Sakano et al., arXiv:1205.3005)."}, "notes": ["The bands, and so the gap, were made self-consistent with spin–orbit coupling, with no atom moved.", "The remaining notes are on the crystal's structure and ground state.", "Without spin–orbit coupling, a narrow gap in r²SCAN+rVV10 of a compound of Sb, Te, Hg or Tl can be too wide as well as too narrow."], "caution": "Some of these results are doubtful; see the notes after them.", "values": {"r²SCAN_gap_without_the_coupling_eV": 0.7, "r²SCAN_gap_with_the_coupling_eV": 0.64, "valence_top_at": "Γ", "conduction_bottom_at": "Γ", "valence_split_off_energy_eV": 0.2, "valence_spin_splitting_meV": 0, "valence_spin_splitting_coefficient_α_eV_Å": 0.08, "conduction_spin_splitting_meV": 0, "conduction_spin_splitting_coefficient_α_eV_Å": 0.22}, "structure": {"cell": {"a": 12.792, "b": 7.381, "c": 6.971}, "sites": [["Hg", "4a", 0, 0.1589, 0], ["Cd", "8b", 0.162, 0.328, 0.4823], ["Se", "8b", 0.166, 0.3331, 0.8616], ["S", "4a", 0, 0.1644, 0.3664]], "relaxed_in": "r²SCAN+rVV10", "starting_structure": "a calculated one from the Alexandria database"}, "ground_state": {"method": "r²SCAN+rVV10", "program": "dft", "energy_above_hull_meV_per_atom": 29, "magnetic_order": "none"}, "notes_on_the_results": {"notes": ["r²SCAN's gap with the coupling, 0.64 eV, is well under HSE06's with spin–orbit coupling, 1.11, which can make the spin splittings many times too large.", "Without the coupling, the valence edge at Γ has three levels within 57 meV. With it, the second pair of levels there lies 32 meV lower than the first, and the third 224 meV lower. That fits one threefold level which the crystal field has split, with a split-off energy of 204 meV, though the levels' orbitals weren't examined.", "Without the coupling, the conduction edge isn't a threefold level that lies clear of the other bands, so it gets no split-off energy.", "Spins at the valence edge: the band's two branches lie within 1 meV of each other. Near Γ they part by 2αk, with a linear coefficient α of 0.08 eV Å along [0 1 0], under 0.05 along [1 0 0], and next to nothing at right angles to both. The spins circle round the point at right angles to k, in Rashba's pattern. Their component along any one axis makes up at most 81% of their squared length, with each direction of k weighted by its splitting squared. But the spin–orbit field that splits the branches keeps less to one axis than the spins do, since they follow it more fully along some axes than along others. The field's share, which is the largest α² over the sum of α² along α's three principal axes, is 78%, and counts as the overall share. Rashba's pattern makes up 89% of the spins' squared length, with the same weights.", "Spins at the conduction edge: the band's two branches lie within 1 meV of each other. Near Γ they part by 2αk, with a linear coefficient α of 0.22 eV Å across [0 0 1] and next to nothing along it. The spins circle round the point at right angles to k, in Rashba's pattern. Their component along any one axis makes up at most 55% of their squared length, with each direction of k weighted by its splitting squared. Rashba's pattern makes up 100% of the spins' squared length, with the same weights."]}, "run_times": {"this_property": ["r²SCAN single point, 2 runs (12 atoms): 11 s (36 k-points) and 65 s (120 k-points) on 4 vCPUs.", "r²SCAN single point with band energies (12 atoms, 72 k-points, bands at 84 k-points): 24 s on 16 vCPUs (AMD EPYC).", "r²SCAN single point with band energies (12 atoms, 72 k-points, bands at 4 k-points): 42 s on 4 vCPUs (Intel Xeon).", "r²SCAN+SOC single point with band energies (12 atoms, 48 k-points, with a search for the band edges over many further k-points): 69 s on 16 vCPUs (AMD EPYC).", "Together these used 33 vCPU-minutes."]}}